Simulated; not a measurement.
{"formula": "La3Mg2Zn", "space_group": "P4/mmm", "property": "orbital make-up of the electronic states", "method": {"name": "r²SCAN, with Löwdin's projections of the states", "program": "our DFT code", "known_error": "In our tests on 61 crystals, our DFT code and VASP agreed within 0.05 eV on a centre and 1 point on a share nine times in ten, but another choice of orbitals often changes a share by 10 to 60% of itself, and typically moves a centre by 0.1 eV, or by 0.3 for an early metal's d and 0.7 for a metal's p."}, "notes": ["Our DFT code projects the states on free atoms' orbitals, made orthogonal by Löwdin's method, and our own script averages over energy, so counts and shares are approximate.", "A shell's centre is the mean energy of the middle 80% of its filled states, over all its element's atoms, and its marks are the means around their 10% and 90% points. Its count includes its share of the bonds, so a formally empty shell has one too.", "In our tests against measurement (in arXiv:1505.05245 and arXiv:2007.11150), r²SCAN put the d states of Zn and Cd 1.6 to 3.2 eV too high.", "Energies are from the Fermi level, and states are counted down to −12 eV, or −17 for La 5d and Zn 3d. A shell may have gaps between its marks, so its centre is a mean and needn't be a level. Weight in a distant band can pull a mark far out, and the centre too.", "Densities of states are of both spins, and are converged to about 5%, except beside narrow peaks and in dips. Those at the Fermi level are averaged over about 0.1 eV, so beside a steep edge they take in its tail.", "The rest of the states lies in shells that aren't named, such as most elements' outer s, or in no orbital, as between the atoms. Most metals' empty p shells aren't projected on, so their neighbours' counts and shares take in part of that weight.", "The d shell of La is wide enough to take in part of the neighbours' states, so its weight in the filled states and at the Fermi level can be too high.", "The f shell of La is empty in the free atom, so its count is mixed in from other states, and its weight in the filled states and at the Fermi level depends much on the projection."], "values": {"filled_shells": {"La 5d": {"electrons_per_atom": 2.7, "centre_eV": -1.2, "lower_mark_eV": -3.3, "upper_mark_eV": -0.2}, "La 4f": {"electrons_per_atom": 0.1, "centre_eV": -0.73, "lower_mark_eV": -2.5, "upper_mark_eV": -0.1}, "Zn 3d": {"electrons_per_atom": 9.9, "centre_eV": -7.12, "lower_mark_eV": -7.2, "upper_mark_eV": -7.1}}, "states_at_the_fermi_level_per_eV_per_atom": 0.97, "mean_states_per_eV_per_atom_in_ranges_from_the_fermi_level": {"−1.5 to 0 eV": 0.9, "−0.3 to 0 eV": 1.03, "0 to 0.3 eV": 0.94, "0 to 1.5 eV": 1.11}, "shares_at_the_fermi_level_percent": {"La 5d": 75, "La 4f": 6, "the rest": 18}, "states_at_the_fermi_level_per_eV_per_atom_of_its_element": {"La 5d": 1.46, "La 4f": 0.12, "Zn 3d": 0.019}}, "structure": {"cell": {"a": 3.867, "c": 11.924}, "sites": [["La", "1a", 0, 0, 0], ["La", "2g", 0, 0, 0.3557], ["Mg", "2h", 0.5, 0.5, 0.1739], ["Zn", "1d", 0.5, 0.5, 0.5]], "relaxed_in": "r²SCAN", "starting_structure": "a calculated one from the Alexandria database"}, "ground_state": {"method": "r²SCAN", "program": "our DFT code", "energy_above_hull_meV_per_atom": 3, "magnetic_order": "none"}, "notes_on_the_results": {"notes": ["Within 1.5 eV of the Fermi level the density of states, per eV and atom and averaged over about 0.1 eV, is highest (1.71) at +1.30 eV. Within 1.5 eV of the Fermi level it is lowest (0.35) at +0.65 eV."]}, "run_times": {"this_property": ["Our DFT code, r²SCAN single point with density of states (6 atoms, 243 k-points, 1,734-point k-mesh for the density of states): 29 s on 4 vCPUs (AMD EPYC)."]}}